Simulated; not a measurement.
{"formula": "Ag5BiF8", "space_group": "I-4m2", "property": "orbital make-up of the electronic states", "method": {"name": "r²SCAN, with Löwdin's projections of the states", "program": "our DFT code", "known_error": "In our tests on 61 crystals, our DFT code and VASP agreed within 0.05 eV on a centre and 1 point on a share nine times in ten, but another choice of orbitals often changes a share by 10 to 60% of itself, and typically moves a centre by 0.1 eV, or by 0.3 for an early metal's d and 0.7 for a metal's p."}, "notes": ["Our DFT code projects the states on free atoms' orbitals, made orthogonal by Löwdin's method, and our own script averages over energy, so counts and shares are approximate.", "A shell's centre is the mean energy of the middle 80% of its filled states, over all its element's atoms, and its marks are the means around their 10% and 90% points. Its count includes its share of the bonds, so a formally empty shell has one too.", "What a shell has below the lowest energy that is counted, as in the 2s bands of N, O and F, is left out, so its count can be short.", "Energies are from the valence-band top, and states are counted down to −12 eV, or −17 for Bi 6s. A shell may have gaps between its marks, so its centre is a mean and needn't be a level. Weight in a distant band can pull a mark far out, and the centre too.", "The shares of the highest filled and the lowest empty state are means over any states that are degenerate with them. Those within 0.3 eV can differ, since a flatter band nearby can outweigh that state.", "These states are calculated without spin–orbit coupling, which would split Bi 6p.", "The remaining notes are on the crystal's structure and ground state.", "r²SCAN puts Cu's and Ag's filled d levels too high, so such a compound's gap is typically 1 to 2 eV too narrow, and can close."], "caution": "Some of these results are doubtful; see the notes after them.", "structure": {"cell": {"a": 7.478, "c": 7.419}, "sites": [["Ag", "2a", 0, 0, 0], ["Ag", "8i", 0.249, 0, 0.328], ["Bi", "2c", 0, 0.5, 0.25], ["F", "8i", 0.2051, 0, 0.6539], ["F", "8i", 0.3168, 0, 0.0143]], "relaxed_in": "r²SCAN", "starting_structure": "a calculated one from the Alexandria database"}, "values": {"filled_shells": {"Ag 4d": {"electrons_per_atom": 9.9, "centre_eV": -1.4, "lower_mark_eV": -3.4, "upper_mark_eV": -0.5}, "Bi 6s": {"electrons_per_atom": 1.9, "centre_eV": -8.05, "lower_mark_eV": -9.8, "upper_mark_eV": -1.4}, "Bi 6p": {"electrons_per_atom": 0.9, "centre_eV": -5.06, "lower_mark_eV": -5.6, "upper_mark_eV": -1.8}, "F 2p": {"electrons_per_atom": 5.7, "centre_eV": -3.83, "lower_mark_eV": -5.2, "upper_mark_eV": -1.4}}, "shares_within_0.3_eV_of_the_valence_band_top_percent": {"Ag 4d": 68, "F 2p": 29, "Bi 6s": 2, "the rest": 1}, "shares_within_0.3_eV_of_the_conduction_band_bottom_percent": {"F 2p": 19, "Bi 6s": 6, "Ag 4d": 5, "Bi 6p": 2, "the rest": 68}, "shares_of_the_highest_filled_state_percent": {"Ag 4d": 59, "F 2p": 33, "Bi 6s": 7, "the rest": 1}, "shares_of_the_lowest_empty_state_percent": {"F 2p": 20, "Bi 6s": 9, "Ag 4d": 5, "the rest": 66}}, "ground_state": {"method": "r²SCAN", "program": "our DFT code", "energy_above_hull_meV_per_atom": 7, "magnetic_order": "none"}, "notes_on_the_results": {"notes": ["The rest of the states lies in shells that aren't named, such as most elements' outer s, or in no orbital, as between the atoms. At the conduction-band bottom it is so large that the named shells are a poor description. Most metals' empty p shells aren't projected on, so their neighbours' counts and shares take in part of that weight.", "The remaining notes are on the crystal's structure and ground state.", "Another structure of this formula, one built by analogy with a form of TlAg₅F₈, in space group I-4, lies 6 meV per atom below the crystal."]}, "run_times": {"this_property": ["Our DFT code, r²SCAN single point with density of states (14 atoms, 5×5×5 k-mesh, 11×11×11 k-mesh for the density of states): 21 s on 16 vCPUs (AMD EPYC)."]}}